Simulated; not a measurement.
{"formula": "CuGaI3Br", "space_group": "P1", "property": "relaxed structure and formation energy", "method": {"name": "r²SCAN+rVV10", "program": "our DFT code"}, "notes": ["A learned potential took the relaxation's first steps, and DFT finished it. No distortion of lower symmetry was looked for, except any that an order of spins or orbitals brings, so the crystal may be unstable against one.", "The values with spin–orbit coupling rest on a further run, with no atom moved. All the others leave it out. In our tests on six compounds, our DFT code and VASP differed by 0.01 eV per atom on average in the coupling's effect on the formation energy.", "The hull is built from a list of measured and predicted phases of these elements, in the same method. Most of those were relaxed by a learned potential and then loosely by DFT, which in a few left the potential's cell as it was.", "In our tests the cohesive energies of 22 transition metals missed by 0.4 eV per atom on average, and a compound carries its elements' errors in proportion.", "A label such as I1 counts that element's sites, in the structure's order.", "Our list of phases has no other structure of this formula, so none was compared.", "r²SCAN binds monovalent Cu in halides too weakly against divalent Cu and the metal, by 0.3 to 0.5 eV for each Cu atom in our tests against measurement. So it makes the real CuCl, CuBr and CuI unstable, and halides with less Cu too stable.", "r²SCAN+rVV10 puts Cu's and Ag's filled d levels too high, so such a compound's gap is typically 1 to 2 eV too narrow, and can close.", "With spin–orbit coupling a gap in r²SCAN+rVV10 is usually too narrow, so it needn't be nearer the real one than the gap without."], "structure": {"cell": {"a": 5.954, "b": 6.022, "c": 6.995, "alpha": 115.35, "beta": 114.37, "gamma": 89.74}, "sites": [["Cu", "1a", 0, 0, 0], ["Ga", "1a", 0.2424, 0.7493, 0.5073], ["I", "1a", 0.3762, 0.3772, 0.2516], ["I", "1a", 0.6135, 0.129, 0.7582], ["I", "1a", 0.8628, 0.8644, 0.246], ["Br", "1a", 0.1309, 0.644, 0.7527]], "relaxed_in": "r²SCAN+rVV10", "before_relaxation": {"source": "a calculated one from the Open Quantum Materials Database", "space_group": "P1", "cell": {"a": 6.186, "b": 6.242, "c": 7.119, "alpha": 115.77, "beta": 114.42, "gamma": 90.02}, "sites": [["Cu", "1a", 0, 0, 0], ["Ga", "1a", 0.2445, 0.7491, 0.5063], ["I", "1a", 0.3663, 0.3755, 0.2484], ["I", "1a", 0.6167, 0.1188, 0.7601], ["I", "1a", 0.875, 0.8637, 0.2466], ["Br", "1a", 0.1329, 0.654, 0.7537]]}}, "values": {"formation_energy_eV_per_atom": -0.523, "energy_above_hull_meV_per_atom": 4, "cohesive_energy_eV_per_atom": 2.69, "band_gap_eV": 2.03, "gap_is_direct": false, "least_direct_gap_eV": 2.09, "density_g_per_cm3": 4.88, "volume_Å3_per_atom": 33.65, "magnetic_order": "none", "formation_energy_with_spin_orbit_eV_per_atom": -0.512, "band_gap_with_spin_orbit_eV": 1.91, "least_direct_gap_with_spin_orbit_eV": 1.96, "dimensions_of_bonding": 3, "is_polar": true, "nearest_neighbours_Å": {"Ga–Br": 2.38, "Cu–Br": 2.47, "Ga–I": 2.57}, "neighbours": {"Cu": "1 Br at 2.47 Å and 3 I at 2.58 Å [CuBrI₃ tetrahedron, angles 105 to 114°]", "Ga": "1 Br at 2.38 Å and 3 I at 2.57 Å [GaBrI₃ tetrahedron]", "I1": "1 Ga at 2.57 Å and 1 Cu at 2.58 Å (Ga–I–Cu 107°)", "I2": "1 Ga at 2.57 Å and 1 Cu at 2.58 Å (Ga–I–Cu 108°)", "I3": "1 Ga at 2.57 Å and 1 Cu at 2.58 Å (Ga–I–Cu 108°)", "Br": "1 Ga at 2.38 Å and 1 Cu at 2.47 Å (Ga–Br–Cu 110°)"}, "shortest_distances_of_other_pairs_Å": {"Cu–Ga": 3.98}, "lowest_mixture_of_other_formulas": [{"formula": "CuGaI4", "space_group": "I-4", "share_of_atoms": 0.75, "formation_energy_eV_per_atom": -0.452, "structure_is_from": "the Materials Project"}, {"formula": "CuGaBr4", "space_group": "P-42c", "share_of_atoms": 0.25, "formation_energy_eV_per_atom": -0.753, "structure_is_from": "the Materials Project"}], "energy_above_that_mixture_meV_per_atom": 4}, "notes_on_the_results": {"notes": ["Through its 3 I and 1 Br, Cu shares corners with 4 Ga. Through its 3 I and 1 Br, Ga shares corners with 4 Cu.", "The formation energy is relative to fcc Cu, α-Ga, solid I₂ and solid Br₂.", "No moments survive from a start with parallel spins.", "The band gap is indirect, from Γ to the zone-boundary point k = (0.5, 0.5, −0.5). The least direct gap lies at Γ. Here k is in the reciprocal axes of the conventional cell."], "on_the_method": {"known_error": "On compounds with a large volume per atom in our tests, it missed measured formation enthalpies by 0.06 eV per atom and volumes by 1.7% on average. Its competing phases and elements may have used any of our builds. Put on one zero, their energies agreed within 0.13 meV per atom in nine of ten, but about one magnetic run in fifty ended in another state."}}, "run_times": {"relaxation_and_ground_state": ["The learned potential PET-MAD, first guess at the structure, which DFT may not use (6 atoms): 11 s on 4 vCPUs (AMD EPYC).", "Our DFT code, r²SCAN+rVV10 single point, 2 runs (6 atoms): 14 s (36 k-points) and 22 s (48 k-points, spin-polarised) on 4 vCPUs (Intel Xeon).", "Our DFT code, r²SCAN+rVV10 single point (6 atoms, 216 k-points): 11 s on 16 vCPUs (Intel Xeon).", "Our DFT code, r²SCAN+rVV10 relaxation (6 atoms, 48 k-points, 7 steps): 10 s on 16 vCPUs (Intel Xeon).", "Our DFT code, r²SCAN+rVV10 single point with band energies (6 atoms, 4×4×4 k-mesh, bands at 197 k-points): 12 s on 16 vCPUs (Intel Xeon).", "Our DFT code, r²SCAN+rVV10 single point with band energies (6 atoms, 4×4×4 k-mesh, bands at 30 k-points): 17 s on 4 vCPUs (Intel Xeon).", "Our DFT code, r²SCAN+rVV10+SOC single point with band energies, 2 runs (6 atoms, 36 k-points): 8 s (bands at 10 k-points) and 11 s (with a search for the band edges over many further k-points) on 16 vCPUs (Intel Xeon).", "Together these used 18 vCPU-minutes."]}}